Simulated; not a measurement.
{"material": "amorphous SiO₂/largely crystalline HfO₂ with an oxide layer of 75% Be and 25% Ge", "family": "dipole layers between amorphous silica and largely crystalline hafnia", "design": {"dopant": "Be", "codopant": "Ge", "share": 25}, "added_cations_1e14_per_cm2": {"Be": 5.44, "Ge": 1.81}, "method": "Learned potentials made this structure. NEP89 quenched the two films, and PET-MAD relaxed them, and then, with every mass set to 25 u, melted the middle of the stack at 5000 K, held it at 3200 K for 4.5 ps, cooled it to 1400 K in 9 ps and then to 100 K, and relaxed it. r²SCAN at 500 eV (PAW, Γ point, dipole correction) then relaxed it for up to 12 steps, towards 0.12 eV/Å. Atoms tagged 0 stayed where the potentials put them, and those tagged 2 moved as one body. The undoped stacks' and crystalline oxides' values were calculated beforehand in the DFT code, with the same PAW files. A threshold shift is the vacuum step of a blank, which is the same stack with a layer of HfO₂, less this stack's.", "check_against_measurements": "This method missed its check: for six elements, differences between mean shifts were 0.32 V off, where 0.25 was allowed and predicting no change gives 0.44. That supports a large change's direction, and not its size. The other quantities are unchecked. No measured shift was compared for Be. No measured shift was compared for Ge.", "limits": "There is no silicon channel, gate metal or fixed charge, and the layer was put at the interface by hand. The potentials have no explicit long-range electrostatics. PET-MAD's energies favour large dipoles more than r²SCAN's do, so it probably exaggerates differences between layers. The slab's free faces can set its gap. The melt's height is fixed by an assumed volume for each oxide, which the added thickness mostly repeats.", "note": "This is one small glass. Its step scatters from glass to glass by 0.6 to 1.2 V, depending on the layer, so only the mean of many is a prediction. A state's shares are as the DFT code divides it among the atoms, and another division would give other shares.", "zero_of_the_shifts": "The blank only adds HfO₂ to HfO₂, which should shift nothing, yet its vacuum step lies 0.26 ± 0.05 V from that of the stack with no layer, for an unknown cause. So the zero of these shifts is unsure by about that much, and those from the blank were mostly more negative than the measured ones.", "threshold_shift_of_all_cells_V": {"mean": 0.095, "standard_error": 0.079, "cells": 124, "mean_from_the_stack_with_no_layer": 0.355}, "r2SCAN": {"vacuum_step_hafnia_less_silica_eV": -0.944, "slab_gap_eV": 3.563, "highest_filled_state_shares": {"Si": 0.0, "O": 0.95, "Hf": 0.03, "Ge": 0.02, "Be": 0.0}, "lowest_empty_state_shares": {"Si": 0.04, "O": 0.54, "Hf": 0.24, "Ge": 0.16, "Be": 0.03}, "threshold_shift_V": -0.835, "largest_force_left_eV_per_angstrom": 0.11, "dopants": {"Be": {"effective_coordination_number": 3.37, "oxygen_bond_angstrom": 1.593, "share_of_its_oxygens_on_Si": 0.24, "share_of_its_oxygens_on_Hf": 0.82}, "Ge": {"effective_coordination_number": 4.11, "oxygen_bond_angstrom": 1.788, "share_of_its_oxygens_on_Si": 0.22, "share_of_its_oxygens_on_Hf": 0.78}}, "Si_O_Si_bridges": 40, "oxygens_on_one_Si": 16, "O_O_bonds": 0}, "structure_from_the_learned_potentials": {"cell_angstrom": [10.5, 10.5, 28.0], "elements": "Si O O Si O O O O O O O O O O Si O O O O Si O Si O Si O O O Si O O Si O Si Si O O O O O Si O O Si Si Si Si Si O O O O O O Si Si O O O Si Si Si Si O O O O O O Si Si O O O O O Hf O O Hf Hf O O O Hf Hf O Hf O Hf O O Hf O O O O O O O O O O Hf Hf O Hf O Hf Hf Hf O O Hf O O O O O O O O Hf O O O O O O Hf O O Hf O Hf Hf O Hf O Hf Hf Hf O O O O O O Ge O O Be Be Be O O O Be Be O Ge Be O", "tags": "011000001100101101111111010100100110011011101011111001101100001100000110122221121212221222111222221221211121111121112211121121211222111122212122111111111111111111", "positions_angstrom": [[5.218, 5.362, 7.987], [2.23, 6.673, 11.474], [8.734, 3.45, 9.3], [4.324, 3.213, 6.098], [1.137, 1.319, 5.914], [6.629, 0.207, 6.117], [0.399, 10.289, 8.068], [4.559, 6.758, 7.428], [4.176, 0.295, 13.307], [2.45, 9.18, 12.031], [2.836, 3.386, 5.456], [2.194, 7.564, 6.644], [0.9, 8.42, 9.988], [7.838, 1.337, 8.234], [1.726, 3.242, 9.355], [9.158, 5.873, 10.114], [4.456, 1.588, 6.227], [9.017, 9.454, 9.656], [7.236, 6.994, 11.352], [8.617, 10.377, 10.938], [5.164, 5.182, 9.609], [4.498, 9.759, 9.451], [3.857, 0.25, 10.576], [4.843, 3.659, 10.186], [0.028, 6.51, 5.496], [7.581, 9.521, 11.85], [10.154, 7.907, 7.649], [1.434, 8.053, 11.478], [5.563, 3.87, 5.222], [4.366, 4.037, 7.521], [0.55, 1.608, 11.688], [4.326, 9.26, 6.276], [7.028, 4.199, 5.924], [9.678, 4.754, 9.075], [9.096, 5.635, 12.823], [3.38, 8.829, 8.64], [7.637, 2.713, 6.132], [5.61, 8.822, 10.198], [1.987, 1.233, 12.299], [1.472, 2.885, 6.193], [5.03, 3.362, 11.817], [5.414, 8.101, 12.765], [6.43, 8.382, 11.548], [0.607, 7.782, 6.326], [0.41, 0.613, 15.647], [0.201, 0.11, 6.447], [7.583, 7.576, 16.308], [3.24, 3.379, 9.97], [10.008, 0.356, 11.666], [7.432, 4.361, 11.437], [2.191, 8.119, 17.48], [1.792, 2.91, 7.784], [9.182, 0.542, 6.136], [8.267, 5.776, 11.456], [7.595, 2.309, 9.464], [9.522, 5.233, 7.545], [6.032, 2.771, 9.5], [0.879, 2.132, 10.196], [10.381, 8.952, 8.881], [7.81, 1.194, 6.632], [5.103, 0.162, 6.668], [3.623, 8.076, 7.215], [0.753, 4.542, 9.447], [7.866, 1.329, 10.732], [5.194, 0.178, 8.276], [0.514, 9.245, 5.612], [6.644, 5.122, 7.219], [0.252, 3.848, 5.72], [9.777, 5.136, 5.958], [3.166, 0.115, 12.066], [10.284, 2.735, 12.661], [8.309, 4.967, 5.236], [6.804, 9.694, 19.06], [5.415, 8.443, 20.953], [5.416, 5.724, 20.769], [1.919, 6.979, 22.35], [1.918, 5.725, 20.769], [8.299, 2.768, 16.576], [2.22, 6.204, 18.636], [5.413, 1.723, 22.342], [6.246, 8.045, 15.524], [3.664, 0.43, 22.707], [4.081, 7.104, 18.624], [7.164, 9.561, 21.239], [0.166, 4.316, 21.256], [1.913, 3.198, 20.96], [2.084, 5.093, 15.359], [7.162, 2.87, 22.776], [8.912, 1.723, 22.344], [8.915, 3.202, 20.963], [3.676, 5.601, 13.575], [1.012, 1.429, 19.009], [3.738, 4.47, 18.947], [7.164, 8.125, 22.772], [1.909, 0.475, 20.755], [8.919, 5.73, 20.775], [8.912, 0.476, 20.756], [1.917, 8.445, 20.952], [5.907, 4.296, 14.166], [0.163, 2.87, 22.778], [5.414, 0.472, 20.754], [2.594, 1.767, 18.032], [3.665, 4.313, 21.249], [3.835, 0.155, 15.284], [0.133, 3.23, 19.032], [4.033, 2.914, 17.421], [3.667, 8.127, 22.771], [10.084, 3.492, 17.047], [6.627, 3.0, 15.715], [0.174, 8.639, 17.658], [4.556, 9.76, 17.04], [3.767, 9.714, 19.22], [5.416, 6.977, 22.351], [0.155, 1.407, 17.09], [0.286, 9.959, 19.065], [3.558, 6.435, 15.996], [7.162, 0.429, 22.711], [3.668, 5.682, 22.724], [5.29, 1.742, 18.358], [9.292, 5.258, 17.277], [3.513, 3.67, 15.366], [3.666, 9.562, 21.235], [7.607, 2.497, 13.685], [0.168, 8.05, 12.522], [7.166, 5.682, 22.729], [1.188, 5.154, 13.371], [8.916, 8.448, 20.961], [1.636, 4.825, 17.31], [8.667, 6.291, 18.707], [5.416, 3.197, 20.957], [0.173, 5.683, 22.732], [1.912, 1.723, 22.343], [8.694, 8.123, 17.466], [5.482, 5.606, 18.563], [4.712, 7.382, 14.465], [5.653, 4.202, 17.015], [0.167, 9.564, 21.237], [0.16, 0.428, 22.712], [8.918, 6.98, 22.357], [10.158, 6.875, 13.962], [7.165, 4.316, 21.254], [0.196, 9.534, 15.916], [3.663, 2.871, 22.772], [0.17, 8.126, 22.771], [1.123, 6.96, 15.363], [2.005, 0.814, 15.333], [0.343, 3.803, 15.17], [6.57, 3.542, 12.676], [9.822, 1.11, 14.599], [5.136, 1.706, 15.777], [0.338, 3.87, 13.61], [4.337, 4.351, 14.242], [9.16, 2.006, 13.631], [6.904, 6.622, 17.479], [8.594, 7.182, 15.115], [0.247, 6.901, 18.821], [2.477, 7.69, 15.924], [2.433, 5.752, 12.6], [3.307, 8.677, 14.912], [5.327, 0.012, 18.69], [3.701, 8.67, 18.035], [7.239, 4.869, 19.23]]}, "structure_after_r2SCAN": {"cell_angstrom": [10.5, 10.5, 28.0], "elements": "Si O O Si O O O O O O O O O O Si O O O O Si O Si O Si O O O Si O O Si O Si Si O O O O O Si O O Si Si Si Si Si O O O O O O Si Si O O O Si Si Si Si O O O O O O Si Si O O O O O Hf O O Hf Hf O O O Hf Hf O Hf O Hf O O Hf O O O O O O O O O O Hf Hf O Hf O Hf Hf Hf O O Hf O O O O O O O O Hf O O O O O O Hf O O Hf O Hf Hf O Hf O Hf Hf Hf O O O O O O Ge O O Be Be Be O O O Be Be O Ge Be O", "tags": "011000001100101101111111010100100110011011101011111001101100001100000110122221121212221222111222221221211121111121112211121121211222111122212122111111111111111111", "positions_angstrom": [[5.218, 5.362, 7.987], [2.362, 6.861, 11.433], [8.723, 3.47, 9.306], [4.324, 3.213, 6.098], [1.137, 1.319, 5.914], [6.629, 0.207, 6.117], [0.399, 10.289, 8.068], [4.559, 6.758, 7.428], [4.174, 0.352, 13.19], [2.263, 9.37, 12.031], [2.836, 3.386, 5.456], [2.194, 7.564, 6.644], [0.927, 8.415, 9.935], [7.838, 1.337, 8.234], [1.716, 3.259, 9.341], [9.143, 5.894, 10.098], [4.456, 1.588, 6.227], [9.03, 9.454, 9.681], [7.361, 7.076, 11.498], [8.64, 10.412, 10.948], [5.16, 5.186, 9.606], [4.506, 9.754, 9.439], [3.823, 0.258, 10.522], [4.831, 3.658, 10.165], [0.028, 6.51, 5.496], [7.576, 9.59, 11.864], [10.154, 7.907, 7.649], [1.418, 8.138, 11.446], [5.563, 3.87, 5.222], [4.366, 4.037, 7.521], [0.518, 1.71, 11.65], [4.326, 9.26, 6.276], [7.028, 4.199, 5.924], [9.675, 4.762, 9.074], [9.201, 5.466, 12.785], [3.38, 8.829, 8.64], [7.637, 2.713, 6.132], [5.662, 8.843, 10.163], [1.989, 1.413, 12.247], [1.472, 2.885, 6.193], [5.004, 3.357, 11.788], [5.352, 8.14, 12.67], [6.454, 8.433, 11.543], [0.607, 7.782, 6.326], [0.406, 0.763, 15.52], [0.201, 0.11, 6.447], [7.436, 7.711, 16.149], [3.227, 3.399, 9.954], [10.035, 0.404, 11.652], [7.346, 4.448, 11.418], [2.053, 8.224, 17.312], [1.792, 2.91, 7.784], [9.182, 0.542, 6.136], [8.286, 5.775, 11.454], [7.594, 2.318, 9.454], [9.522, 5.233, 7.545], [6.03, 2.778, 9.486], [0.85, 2.138, 10.125], [10.381, 8.952, 8.881], [7.81, 1.194, 6.632], [5.103, 0.162, 6.668], [3.623, 8.076, 7.215], [0.751, 4.569, 9.449], [7.884, 1.356, 10.725], [5.194, 0.178, 8.276], [0.514, 9.245, 5.612], [6.644, 5.122, 7.219], [0.252, 3.848, 5.72], [9.777, 5.136, 5.958], [3.106, 0.231, 12.0], [10.187, 2.884, 12.485], [8.309, 4.967, 5.236], [6.664, 9.74, 18.898], [5.241, 8.52, 20.763], [5.242, 5.801, 20.578], [1.744, 7.055, 22.16], [1.743, 5.802, 20.578], [8.232, 2.814, 16.532], [2.048, 6.286, 18.446], [5.239, 1.8, 22.152], [6.117, 8.209, 15.361], [3.489, 0.507, 22.516], [3.896, 7.206, 18.491], [6.99, 9.638, 21.048], [-0.009, 4.392, 21.066], [1.738, 3.275, 20.77], [1.949, 5.152, 15.145], [6.988, 2.947, 22.586], [8.738, 1.8, 22.154], [8.741, 3.278, 20.773], [3.665, 5.635, 13.477], [0.852, 1.594, 18.88], [3.572, 4.567, 18.744], [6.99, 8.202, 22.582], [1.734, 0.551, 20.565], [8.745, 5.806, 20.584], [8.738, 0.553, 20.565], [1.743, 8.522, 20.762], [5.846, 4.355, 14.134], [-0.011, 2.946, 22.587], [5.239, 0.549, 20.564], [2.515, 1.9, 18.048], [3.491, 4.39, 21.058], [3.811, 0.197, 15.154], [-0.015, 3.418, 18.872], [3.914, 2.981, 17.27], [3.492, 8.203, 22.581], [9.972, 3.687, 16.867], [6.565, 3.037, 15.677], [0.048, 8.764, 17.493], [4.467, 9.8, 16.894], [3.605, 9.825, 19.031], [5.242, 7.054, 22.161], [0.163, 1.625, 16.916], [0.125, 10.105, 18.864], [3.416, 6.492, 15.88], [6.988, 0.505, 22.521], [3.494, 5.758, 22.533], [5.232, 1.81, 18.143], [9.077, 5.393, 17.126], [3.37, 3.73, 15.26], [3.492, 9.638, 21.044], [7.585, 2.589, 13.648], [0.09, 8.026, 12.408], [6.992, 5.758, 22.538], [1.197, 5.272, 13.154], [8.742, 8.524, 20.77], [1.433, 4.921, 17.097], [8.489, 6.442, 18.553], [5.241, 3.274, 20.767], [-0.001, 5.759, 22.542], [1.738, 1.8, 22.153], [8.565, 8.26, 17.259], [5.313, 5.72, 18.381], [4.602, 7.431, 14.348], [5.532, 4.283, 16.878], [-0.007, 9.64, 21.046], [-0.014, 0.505, 22.522], [8.744, 7.057, 22.167], [10.063, 6.953, 13.909], [6.991, 4.392, 21.064], [0.116, 9.695, 15.775], [3.489, 2.948, 22.582], [-0.004, 8.203, 22.58], [1.026, 7.072, 15.22], [2.014, 0.916, 15.252], [0.014, 4.188, 14.92], [6.516, 3.597, 12.66], [9.868, 1.289, 14.45], [5.049, 1.777, 15.612], [-0.033, 4.28, 13.274], [4.276, 4.4, 14.196], [9.147, 2.186, 13.535], [6.727, 6.78, 17.319], [8.416, 7.25, 14.934], [0.09, 7.017, 18.64], [2.385, 7.767, 15.789], [2.469, 5.831, 12.467], [3.206, 8.731, 14.759], [5.199, 0.084, 18.526], [3.558, 8.747, 17.889], [7.064, 5.008, 19.05]]}, "run_times": ["melt and quench of 2 cells with the learned potential PET-MAD, 64 runs (162 atoms): 2,275 to 5,627 s each on 4 vCPUs (AMD EPYC, Intel Xeon).", "r²SCAN relaxation, 128 runs (162 atoms): 109 to 960 s each on 16 vCPUs (AMD EPYC, Intel Xeon).", "HSE06 single point, 4 runs (162 atoms): 334 to 816 s each on 16 vCPUs (AMD EPYC, Intel Xeon)."]}